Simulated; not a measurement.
{"formula": "Cu2ZrTeSe2", "space_group": "C2/m", "property": "electric field gradients and quadrupole couplings", "method": {"name": "r²SCAN", "program": "dft", "known_error": "In our tests on 74 crystals, 83 quadrupole couplings of various elements lay typically 10% from the measured ones, and within 25% four times in five, though small ones can be far off."}, "notes": ["The gradients are for atoms at rest. Vzz is the tensor's principal value of largest size. A coupling is the size of eQVzz/h, for the isotope's tabulated quadrupole moment Q (Stone, IAEA, INDC(NDS)-0833, 2021). A site's number counts its element's sites in the structure's order.", "Spin–orbit coupling is left out, which can move the gradients at and beside Te. In our tests it moved some heavy elements' by next to nothing, and Bi's in Bi₂Se₃ by over half.", "The remaining notes are on the crystal's structure and ground state.", "r²SCAN puts Cu's and Ag's filled d levels too high, so such a compound's gap is typically 0.6 to 1.1 eV too narrow, and can close."], "structure": {"cell": {"a": 19.488, "b": 3.943, "c": 6.998, "beta": 96.8}, "sites": [["Cu", "4i", 0.0449, 0, 0.157], ["Cu", "4i", 0.2867, 0, 0.5646], ["Zr", "4i", 0.3506, 0, 0.9504], ["Te", "4i", 0.4189, 0, 0.6216], ["Se", "4i", 0.0852, 0, 0.846], ["Se", "4i", 0.2468, 0, 0.2198]], "relaxed_in": "r²SCAN", "starting_structure": "a calculated one from the Open Quantum Materials Database"}, "values": {"sites": {"Cu1": {"Vzz_1e21_V_per_m2": 3.2, "asymmetry": 0.55, "Vzz_axis": "at 32° to its shortest bond (to Se)", "isotope": "63Cu", "quadrupole_coupling_size_MHz": 17.0, "highest_NQR_line_MHz": 8.93}, "Cu2": {"Vzz_1e21_V_per_m2": -3.59, "asymmetry": 0.78, "Vzz_axis": "towards a neighbouring Te", "isotope": "63Cu", "quadrupole_coupling_size_MHz": 19.1, "highest_NQR_line_MHz": 10.5}, "Zr": {"Vzz_1e21_V_per_m2": -4.12, "asymmetry": 0.68, "isotope": "91Zr", "quadrupole_coupling_size_MHz": 17.5, "highest_NQR_line_MHz": 4.89}, "Te": {"Vzz_1e21_V_per_m2": -18.1, "asymmetry": 0.59}, "Se1": {"Vzz_1e21_V_per_m2": 11.2, "asymmetry": 0.58}, "Se2": {"Vzz_1e21_V_per_m2": -11.3, "asymmetry": 0.39}}}, "ground_state": {"method": "r²SCAN", "program": "dft", "energy_above_hull_meV_per_atom": 40, "magnetic_order": "none"}, "notes_on_the_results": {"notes": ["By Löwdin's projections, Cu1's d orbitals hold 9.75 electrons, and dxy + dx²−y² − (dxz + dyz)/2 − dz² is +0.05, with z along the axis of Vzz; Cu2's d orbitals hold 9.80 electrons, and dxy + dx²−y² − (dxz + dyz)/2 − dz² is −0.02, with z along the axis of Vzz. These counts move charge from anions to cations, so they compare only between sites with like neighbours, and to about 0.03 electron. A positive imbalance makes Vzz more positive, but uneven p orbitals, which aren't counted, often outweigh it."]}, "run_times": {"this_property": ["r²SCAN single point with electric field gradients (12 atoms, 160 k-points): 33 s on 4 vCPUs (AMD EPYC).", "r²SCAN single point (12 atoms, 160 k-points): 57 s on 4 vCPUs (AMD EPYC).", "Together these used 6.0 vCPU-minutes."]}}